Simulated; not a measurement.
{"formula": "Mg5Se4S", "space_group": "Immm", "property": "point defect", "of": {"defect": "N on S's site"}, "method": {"name": "HSE06 supercell at one k-point, with the atoms held where r²SCAN left them after a search in PBEsol, and corrected for its size", "program": "VASP 6.6.1, with our DFT code for the band gap and the permittivities, and pydefect 0.10.1 for the correction", "known_error": "Only two deep acceptors' levels were checked, which were 0.06 and 0.13 eV deeper than measured; it binds localised holes less deeply than our study in r²SCAN, by up to 2 eV in the widest gaps."}, "notes": ["Charges from +1 to −1 were calculated, in a supercell of 60 atoms whose images lie 11.5 Å apart. There, at one mean-value k-point, away from Γ, VASP relaxed ten defect structures with PBEsol, and then, with r²SCAN, the best at each charge that the defect held. A relaxation stops, often at its first step in the second functional, once it is predicted to gain under 4 meV more in the first or 8 meV in the second, and that gain is counted. One that runs out of steps may have up to 50 meV left. The size correction (after Kumagai and Oba) uses a static permittivity of 16.7 to 18.6 by axis.", "Only the nearest neighbours are listed, so longer bonds may be left out.", "The remaining notes are on the crystal's structure and ground state.", "The gap in r²SCAN is typically 20 to 30% too narrow, by our tests."], "caution": "Some of these results are doubtful; see the notes after them.", "values": {"host_band_gap_eV": 2.69, "stable_charges": [1, 0, -1], "further_charges_may_be_stable": true, "transition_levels": [{"charges": "+1/0", "above_valence_band_eV": 0.03, "below_conduction_band_eV": 2.67}, {"charges": "0/-1", "above_valence_band_eV": 0.03, "below_conduction_band_eV": 2.67, "kind": "shallow acceptor"}]}, "structure": {"cell": {"a": 3.83, "b": 5.422, "c": 19.167}, "sites": [["Mg", "2a", 0, 0, 0], ["Mg", "4i", 0, 0, 0.2016], ["Mg", "4i", 0, 0, 0.4055], ["Se", "4j", 0.5, 0, 0.0991], ["Se", "4j", 0.5, 0, 0.302], ["S", "2d", 0.5, 0, 0.5]], "relaxed_in": "r²SCAN", "starting_structure": "a calculated one from the Alexandria database"}, "ground_state": {"method": "r²SCAN", "program": "our DFT code", "energy_above_hull_meV_per_atom": 17, "magnetic_order": "none"}, "notes_on_the_results": {"notes": ["VASP then ran HSE06 on three of the defect's structures and on the perfect cell, with the atoms held. Those are the states that were stable in r²SCAN or might become so, and the hybrid hasn't tested any other charge. The valence-band top is the perfect cell's highest level, moved by r²SCAN's step from its k-point to the true top, and the gap of 2.7 eV is HSE06's by our DFT code.", "As the Fermi level rises through the gap, the defect's charge goes from +1 to 0, then −1. (+1/0) lies 0.03 eV above the valence-band top and 2.67 eV below the conduction-band bottom. (0/−1) is shallow: no deeper state of its hole was found, and a hydrogen-like model with a calculated band mass of 0.61 free-electron masses binds it by roughly 0.027 eV.", "Counting from the valence-band top, the study from r²SCAN's energies, in the same gap, has (0/−1) at 0.16 eV. That study's energy at a charge of 0 isn't plain r²SCAN's, whose self-interaction tends to spread a carrier. The trapped hole's energy is taken from its orbital, as calculated in the same structure without that carrier.", "At a charge of −1, it has 6 Mg at 2.18 to 2.27 Å, where S had 6 Mg at 2.64 to 2.71 Å. At a charge of +1, it has 1 S at 1.88 Å and 4 Mg at 2.17 to 2.20 Å, where S had 6 Mg at 2.64 to 2.71 Å (of which 2 Mg are now 3.99 Å away), and lies 1.2 Å off the site, and 2 Mg atoms have moved 0.8 Å towards the defect's site.", "No starting structure put a second hole into the first one's distortion, so a state with two may lie lower than any here, which would deepen its level or add one.", "A shallow level's depth isn't the hybrid's own, since the model takes its mass and permittivity from the study in r²SCAN. The level (+1/0) lies so near the valence-band top that the charge +1 may not be stable. HSE06 often makes so wide a gap too narrow, by a few tenths of an eV or, in the widest, by over 2 eV, so levels may lie further from one edge or both than is given, and one just inside the true gap may be missed."]}, "run_times": {"this_property": ["Our DFT code, r²SCAN single point (10 atoms, 48 k-points): 8 s on 4 vCPUs (AMD EPYC).", "Our DFT code, HSE06 single point with band energies (10 atoms, 64 k-points, bands at 1 k-point): 61 s on 16 vCPUs (AMD EPYC).", "Our DFT code, r²SCAN single point with band energies (10 atoms, 144 k-points, bands at 4 k-points): 11 s on 4 vCPUs (AMD EPYC).", "Our DFT code, r²SCAN DFPT Γ-point phonons, permittivity and Born charges with their ground state (10 atoms, 80 k-points, further k-points of its own for the field's response): 34 s on 16 vCPUs (AMD EPYC).", "pydefect, finite-size charge corrections, 18 runs: 2 to 4 s each on 4 vCPUs, summing to 45 s.", "Its runs, timed or not, include those on the perfect crystal, and the semilocal search for the defect's structures."]}}